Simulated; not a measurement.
{"formula": "AgAlTeSe", "space_group": "Cc", "property": "Seebeck coefficient against doping and temperature", "of": {"carriers": "electrons"}, "method": {"name": "Boltzmann equation at a constant relaxation time, on r²SCAN's bands with spin–orbit coupling and without rVV10", "program": "The DFT code and BoltzTraP2 26.3.1", "known_error": "In our only tests with gaps over 1 eV in r²SCAN, on three oxides and TiCoSb, whose gaps reach 2.2 eV, it fell short of all 14 measured coefficients, typically by a third."}, "notes": ["BoltzTraP2 interpolated the bands from 303 k-points that symmetry leaves distinct, and misses further points near the edges by about 1 meV.", "Each mass is that of one parabolic band with as many electrons and the same conductivity or Seebeck coefficient.", "The values without an axis are for grains of all orientations side by side. In so low a symmetry the axes are the conductivity's principal ones, which are found anew at each doping and temperature.", "While one sign of carrier conducts, the coefficient depends on how the relaxation time changes with energy, and not on its length. The second set of values has scattering in proportion to the density of states, which in doped crystals missed measurements by more, nearly always falling short, and sometimes had the wrong sign.", "Doping only moves the Fermi level in the static crystal's bands, which is crude at 10²¹ per cm³. Phonon drag and polarons are left out, and whether the crystal can be so doped or so heated isn't calculated.", "The remaining notes are on the crystal's structure and ground state.", "r²SCAN+rVV10 puts Cu's and Ag's filled d levels too high, so such a compound's gap is typically 0.6 to 1.1 eV too narrow, and can close."], "caution": "Some of these results are doubtful; see the notes after them.", "structure": {"cell": {"a": 8.705, "b": 8.71, "c": 7.09, "beta": 126.13}, "sites": [["Ag", "4a", 0, 0.1357, 0], ["Al", "4a", 0.023, 0.3859, 0.4986], ["Te", "4a", 0.1528, 0.1362, 0.7495], ["Se", "4a", 0.1247, 0.3927, 0.2487]], "relaxed_in": "r²SCAN+rVV10", "starting_structure": "a calculated one from the Open Quantum Materials Database"}, "values": {"net_doping_per_cm3": [1e+18, 1e+19, 1e+20, 1e+21], "seebeck_coefficient_microvolt_per_K": {"300 K": [-254, -94, -25, null], "600 K": [-344, -162, -51, null], "900 K": [-401, -212, -80, null]}, "seebeck_coefficient_with_scattering_by_density_of_states_microvolt_per_K": {"300 K": [-204, -58, -5, null], "600 K": [-289, -112, -12, null], "900 K": [-340, -153, -22, null]}, "seebeck_coefficient_by_axis_microvolt_per_K": {"best conducting": {"300 K": [-254, -94, -26, null], "600 K": [-344, -162, -52, null], "900 K": [-401, -213, -81, null]}, "second": {"300 K": [-254, -94, -25, null], "600 K": [-344, -163, -51, null], "900 K": [-401, -213, -81, null]}, "third": {"300 K": [-254, -94, -24, null], "600 K": [-344, -162, -49, null], "900 K": [-400, -212, -78, null]}}, "conductivity_over_relaxation_time_1e18_per_ohm_m_s": {"300 K": [0.18, 1.6, 12, null], "600 K": [0.16, 1.6, 12, null], "900 K": [0.15, 1.5, 11, null]}, "conductivity_over_relaxation_time_by_axis_1e18_per_ohm_m_s": {"best conducting": {"300 K": [0.18, 1.7, 12, null], "600 K": [0.17, 1.6, 12, null], "900 K": [0.16, 1.5, 12, null]}, "second": {"300 K": [0.17, 1.6, 12, null], "600 K": [0.16, 1.5, 11, null], "900 K": [0.15, 1.4, 11, null]}, "third": {"300 K": [0.17, 1.6, 11, null], "600 K": [0.16, 1.5, 11, null], "900 K": [0.15, 1.4, 11, null]}}, "undoped_seebeck_coefficient_microvolt_per_K": {"900 K": -716}, "undoped_seebeck_coefficient_with_scattering_by_density_of_states_microvolt_per_K": {"900 K": -904}, "undoped_seebeck_coefficient_by_axis_microvolt_per_K": {"best conducting": {"900 K": -683}, "second": {"900 K": -722}, "third": {"900 K": -748}}, "undoped_conductivity_over_relaxation_time_1e18_per_ohm_m_s": {"900 K": 0.0002}, "undoped_conductivity_over_relaxation_time_by_axis_1e18_per_ohm_m_s": {"best conducting": {"900 K": 0.00021}, "second": {"900 K": 0.0002}, "third": {"900 K": 0.0002}}, "undoped_carriers_of_each_sign_per_cm3": {"900 K": 1200000000000000.0}, "fermi_level_above_the_conduction_band_bottom_eV": {"300 K": [0.0, 0.1, 0.41, null], "600 K": [-0.07, 0.08, 0.4, null], "900 K": [-0.17, 0.04, 0.38, null]}, "conductivity_mass_in_electron_masses": {"300 K": [0.16, 0.17, 0.24, null], "600 K": [0.17, 0.18, 0.24, null], "900 K": [0.19, 0.19, 0.25, null]}, "seebeck_mass_in_electron_masses": {"300 K": [0.15, 0.16, 0.18, null], "600 K": [0.16, 0.16, 0.18, null], "900 K": [0.16, 0.17, 0.2, null]}, "highest_power_factor_over_relaxation_time_1e10_W_per_m_K2_s": {"300 K": 1.5, "600 K": 4.2, "900 K": 7.7}, "doping_at_that_power_factor_per_cm3": {"300 K": 5e+18, "600 K": 2e+19, "900 K": 2e+20}, "seebeck_coefficient_at_that_power_factor_microvolt_per_K": {"300 K": -134, "600 K": -134, "900 K": -69}, "with_a_coefficient_of_at_least_100_microvolt_per_K": {"highest_power_factor_over_relaxation_time_1e10_W_per_m_K2_s": {"900 K": 7.5}, "doping_at_that_power_factor_per_cm3": {"900 K": 3e+19}, "seebeck_coefficient_at_that_power_factor_microvolt_per_K": {"900 K": -133}}, "gap_of_these_bands_eV": 1.63}, "ground_state": {"method": "r²SCAN+rVV10", "program": "dft", "energy_above_hull_meV_per_atom": 25, "magnetic_order": "none"}, "notes_on_the_results": {"notes": ["The bands have a gap of 1.63 eV, against a gap of 1.71 eV without spin–orbit coupling.", "Within 0.3 eV of their bottom, the conduction bands have minima at Γ (one valley).", "The undoped values hang on the gap, and the coefficient above all on the assumption that electrons and holes have the same relaxation time. At 900 K they hold only for a perfect crystal, since a real one's defects can outnumber so few carriers. At 900 K the coefficient can be tens of μV/K off, since the sums count no state over 18 kT from the Fermi level. At 300 and 600 K the gap is too wide for the sums to give them.", "A null Seebeck coefficient at one doping is where the Fermi level would lie over 0.5 eV beyond the gap, which wasn't calculated.", "The highest power factor is sought among the dopings of 10¹⁷ to 10²¹ per cm³ that give the coefficient the carriers' own sign, and leave the Fermi level within 0.5 eV of the gap. At 900 K it is still rising at one of those limits. At 900 K its coefficient is under 100 μV/K in size, so the carriers' own conduction of heat would leave a poor thermoelectric."]}, "run_times": {"this_property": ["r²SCAN single point, 2 runs (8 atoms): 9 s (48 k-points) and 17 s (180 k-points) on 4 vCPUs (AMD EPYC).", "r²SCAN single point with band energies, 2 runs (8 atoms, 48 k-points): 8 s (bands at 5 k-points) and 24 s (bands at 106 k-points) on 4 vCPUs (AMD EPYC).", "r²SCAN+SOC single point with band energies, 4 runs (8 atoms, 48 k-points): from 19 s (bands at 5 k-points) to 50 s (bands at 166 k-points) on 16 vCPUs (Intel Xeon), summing to 2.7 min.", "BoltzTraP2, band interpolation and Boltzmann transport (8 atoms, 12 bands, 303 irreducible k-points): 25 s on 4 vCPUs (AMD EPYC).", "BoltzTraP2, band interpolation and search for valleys (8 atoms, 12 bands, 303 irreducible k-points): 16 s on 4 vCPUs (AMD EPYC).", "Together these used 49 vCPU-minutes."]}}